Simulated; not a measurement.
{"formula": "SeF", "space_group": "P1", "property": "relaxed structure and formation energy", "method": {"name": "r²SCAN+rVV10", "program": "dft", "known_error": "On crystals of molecules or chains in our tests, it missed measured formation enthalpies by 0.07 eV per atom and volumes by 3% on average; but in 131 F-rich crystals, r²SCAN+rVV10, mostly without a U, made every volume smaller than the measured one, by 6% on average. Its competing phases and elements may have used one too. Put on one zero, their energies agreed within 0.13 meV per atom in nine of ten, but about one magnetic run in fifty ended in another state."}, "notes": ["A learned potential took the relaxation's first steps, and DFT finished it. No distortion of lower symmetry was looked for, except any that an order of spins or orbitals brings, so the crystal may be unstable against one.", "The hull is built from a list of measured and predicted phases of these elements, in the same method. Most of those were relaxed by a learned potential and then loosely by DFT, which in a few left the potential's cell as it was.", "A label such as Se1 counts that element's sites, in the structure's order.", "The formation energy is relative to trigonal Se and F₂ molecules.", "The gap of a halide in r²SCAN+rVV10 is typically 25 to 35% too narrow, by our tests."], "caution": "Some of these results are doubtful; see the notes after them.", "structure": {"cell": {"a": 4.84, "b": 4.476, "c": 8.126, "alpha": 85.95, "beta": 69.21, "gamma": 83.68}, "sites": [["Se", "1a", 0, 0, 0], ["Se", "1a", 0.3044, 0.6452, 0.4569], ["Se", "1a", 0.4995, 0.6561, 0.6843], ["Se", "1a", 0.8798, 0.9794, 0.5654], ["F", "1a", -0.0437, 0.36, 0.8847], ["F", "1a", 0.3178, 0.1296, 0.0058], ["F", "1a", 0.7604, 0.1733, 0.1858], ["F", "1a", 1.0683, 0.7006, 0.1444]], "relaxed_in": "r²SCAN+rVV10", "before_relaxation": {"source": "a calculated one from the Alexandria database", "space_group": "P1", "cell": {"a": 4.941, "b": 5.517, "c": 7.844, "alpha": 87.9, "beta": 72.7, "gamma": 72.56}, "sites": [["Se", "1a", 0, 0, 0], ["Se", "1a", 0.2392, 0.6829, 0.4846], ["Se", "1a", 0.4837, 0.6238, 0.7109], ["Se", "1a", 0.7535, 0.9294, 0.6283], ["F", "1a", 0.0744, 0.2646, 0.8549], ["F", "1a", 0.3098, 0.0037, 0.0665], ["F", "1a", 0.749, 0.2329, 0.1698], ["F", "1a", 0.9605, 0.7507, 0.1597]]}}, "values": {"formation_energy_eV_per_atom": -1.114, "energy_above_hull_meV_per_atom": 33, "cohesive_energy_eV_per_atom": 2.91, "band_gap_eV": 1.93, "gap_is_direct": false, "least_direct_gap_eV": 2.0, "density_g_per_cm3": 3.98, "volume_Å3_per_atom": 20.44, "magnetic_order": "none", "dimensions_of_bonding": 1, "is_polar": true, "nearest_neighbours_Å": {"Se–F": 1.72, "Se–Se": 2.34}, "neighbours": {"Se1": "4 F (2 at 1.72, 1 at 1.80 and 1 at 1.84 Å)", "Se2, Se3 and Se4": "2 Se at 2.34 to 2.36 Å (100 to 103° apart)", "F1, F2, F3 and F4": "1 Se at 1.72 to 1.84 Å"}, "lowest_mixture_of_other_formulas": [{"formula": "SeF4", "space_group": "P2_12_12_1", "share_of_atoms": 0.625, "formation_energy_eV_per_atom": -1.834, "structure_is_from": "the Materials Project"}, {"formula": "Se", "share_of_atoms": 0.375}], "energy_above_that_mixture_meV_per_atom": 33}, "notes_on_the_results": {"notes": ["The crystal's relaxation moved far from the starting structure.", "The strongest bonds, judged by their lengths, form chains and separate SeF₄ groups, and the shortest contact between those is F–F at 2.83 Å. That joins two of one kind of part, and not parts of different kinds.", "No moments survive from a start with parallel spins.", "The band gap is indirect, from a point near k = (−0.39, 0.41, 0.04) to a point near k = (0.45, −0.31, 0.52). The least direct gap lies at a point near k = (0.42, −0.36, 0.48). Here k is in the reciprocal axes of the conventional cell."]}, "run_times": {"relaxation_and_ground_state": ["The learned potential PET-MAD, first guess at the structure, which DFT may not use (8 atoms): 12 s on 4 vCPUs (AMD EPYC).", "r²SCAN+rVV10 single point (8 atoms, 60 k-points, spin-polarised): 24 s on 4 vCPUs (AMD EPYC).", "r²SCAN+rVV10 relaxation, 3 runs (8 atoms): from 18 s (72 k-points, 6 steps) to 28 s (60 k-points, 18 steps) on 16 vCPUs (AMD EPYC), summing to 68 s.", "r²SCAN+rVV10 single point with band energies (8 atoms, 72 k-points, bands at 202 k-points): 12 s on 16 vCPUs (AMD EPYC).", "r²SCAN+rVV10 single point with band energies, 2 runs (8 atoms, 72 k-points): 15 s (bands at 15 k-points) and 19 s (bands at 31 k-points) on 4 vCPUs (AMD EPYC).", "Together these used 26 vCPU-minutes."]}}